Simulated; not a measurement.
{"formula": "La2O3", "space_group": "P-3m1", "property": "a dopant's or impurity's charge states, levels and formation energy", "of": {"defect": "Re on La's site"}, "series": ["Guests on La's site in La2O3 (P-3m1)", "Re on La's site in different crystals"], "results": {"r²SCAN": {"method": {"name": "r²SCAN supercell at one k-point, searched from several starting structures in PBEsol, corrected for its size, and set against HSE06's band edges, with the energies of the states that are stable or nearly so from a larger supercell of 120 atoms", "program": "VASP 6.6.1 for the supercells and the alignment of the band edges, and our DFT code for the host's permittivities, gap in HSE06 and competing phases, with our own scripts for the search, the relaxations and the size correction", "known_error": "As it's run here, against 33 measured levels of 4d and 5d metals on a site (21 in Si or Ge), this method was 0.18 eV off on average, or 14% of the gap (35% at worst), and mostly too high, where guessing mid-gap is 26% off. Any that it didn't find in the gap (5) count as at its edge. That passed our mark. The tests of the method as it's run here weren't blind: the calculation, and our rules for which values count, were refined after results on those cases had been seen, though nothing was fitted to them. Formation energies were checked only for 8 interstitial 3d metals in Si, and were 0.43 eV (16%) from measured ones on average, and mostly too low.", "formation_energies": "They are VASP's, all lowered by 0.51 eV, which is our DFT code's difference from it on single points at a charge of +2, each with its own elements. That is because VASP's PAW files here are lighter. At a charge of −4 the shifted energy still lies about 0.33 eV below our DFT code's. The codes' difference can change with the guest's valence and bonds, so at another charge most of that shift may not apply."}, "values": {"host_band_gap_in_HSE06_eV": 5.28, "stable_charges": [4, 3, 2, 0, -1, -2, -4], "further_charges_may_be_stable": true, "transition_levels": [{"charges": "+4/+3", "above_valence_band_eV": 1.76, "below_conduction_band_eV": 3.52}, {"charges": "+3/+2", "above_valence_band_eV": 2.4, "below_conduction_band_eV": 2.88}, {"charges": "+2/0", "above_valence_band_eV": 3.13, "below_conduction_band_eV": 2.16}, {"charges": "0/-1", "above_valence_band_eV": 3.33, "below_conduction_band_eV": 1.95}, {"charges": "-1/-2", "above_valence_band_eV": 4.48, "below_conduction_band_eV": 0.8}, {"charges": "-2/-4", "above_valence_band_eV": 4.71, "below_conduction_band_eV": 0.58}], "formation_energy_with_fermi_level_at_valence_band_top_eV": {"+4": -7.19, "+3": -5.42, "+2": -3.03, "+1": 0.37, "0": 3.23, "-1": 6.56, "-2": 11.04, "-3": 15.87, "-4": 20.45}, "formation_energy_with_fermi_level_in_mid_gap_eV": 2.26, "growth_for_these_energies": {"favours_the_defect": "most", "chemical_potentials_from_elements_at_0_K_eV": {"Re": 0.0, "La": -4.58}, "in_equilibrium_with": ["elemental Re", "solid La₂ReO₅ from the Materials Project"]}, "unpaired_electrons": {"+4": 0, "+3": 1, "+2": 2, "0": 2, "-1": 3, "-2": 2, "-4": 2}, "capture_of_a_carrier": {"charge_before": 0, "captures": "hole", "zero_phonon_line_eV": 2.86, "relaxation_energy_eV": 1.03, "mean_phonon_energy_meV": 71, "huang_rhys_factor": 14.5, "classical_barrier_to_nonradiative_capture_eV": 0.81, "emission_peak_if_radiative_eV": 1.83, "emission_width_at_300_K_eV": 0.68}}, "bader_charges": {"method": "Bader's partition of r²SCAN's density in our DFT code, on VASP's structures and spins, in units of e. They are usually much smaller than formal charges.", "by_the_cell's_charge": {"+4": {"guest": 3.1, "atom_that_it_replaces": 2.09, "nearest_neighbours": [{"element": "O", "count": 6, "mean_charge": -1.17, "in_the_perfect_crystal": -1.4}]}, "+3": {"guest": 2.73, "atom_that_it_replaces": 2.09, "nearest_neighbours": [{"element": "O", "count": 5, "mean_charge": -1.17, "in_the_perfect_crystal": -1.38}]}, "+2": {"guest": 2.41, "atom_that_it_replaces": 2.09, "nearest_neighbours": [{"element": "O", "count": 5, "mean_charge": -1.23, "in_the_perfect_crystal": -1.38}]}, "0": {"guest": 1.57, "atom_that_it_replaces": 2.09, "nearest_neighbours": [{"element": "O", "count": 4, "mean_charge": -1.29, "in_the_perfect_crystal": -1.39}]}, "−1": {"guest": 1.19, "atom_that_it_replaces": 2.09, "nearest_neighbours": [{"element": "O", "count": 4, "mean_charge": -1.33, "in_the_perfect_crystal": -1.39}]}, "−2": {"guest": 0.81, "atom_that_it_replaces": 2.09, "nearest_neighbours": [{"element": "O", "count": 4, "mean_charge": -1.34, "in_the_perfect_crystal": -1.39}]}, "−4": {"guest": -0.11, "atom_that_it_replaces": 2.09, "nearest_neighbours": [{"element": "O", "count": 2, "mean_charge": -1.34, "in_the_perfect_crystal": -1.37}]}}}, "second_code": {"method": "Our DFT code repeated the stable states in r²SCAN as single points on VASP's structures and spins, with its own PAW files and its own energies of the elements. It then searched each for a lower electronic state, with the spin free and the atoms held. The structures, the band edges, any change in a larger supercell and any hydrogen-like estimate are taken from the first calculation, so those aren't checked.", "levels_above_valence_band": {"(+4/+3)": {"VASP_eV": 1.76, "dft_eV": 1.88, "difference_as_percent_of_the_gap": 2.2}, "(+3/+2)": {"VASP_eV": 2.4, "dft_eV": 2.57, "difference_as_percent_of_the_gap": 3.2}, "(+2/0)": {"VASP_eV": 3.13, "dft_eV": 3.22, "difference_as_percent_of_the_gap": 1.8}, "(0/−1)": {"VASP_eV": 3.33, "dft_eV": 3.44, "difference_as_percent_of_the_gap": 2.2}, "(−1/−2)": {"VASP_eV": 4.48, "dft_eV": 4.51, "difference_as_percent_of_the_gap": 0.4}, "(−2/−4)": {"VASP_eV": 4.71, "dft_eV": 4.71, "difference_as_percent_of_the_gap": 0.1}}, "formation_energy_from_the_elements_in_mid_gap": {"dft_eV": 6.84, "difference_as_percent": -7.0}, "search_by_charge": {"+4": "It found no state more than 0.05 eV lower.", "+3": "It found no state more than 0.05 eV lower.", "+2": "It found no state more than 0.05 eV lower.", "0": "It found no state more than 0.05 eV lower.", "−1": "It found no state more than 0.05 eV lower.", "−2": "It found no state more than 0.05 eV lower.", "−4": "It found no state more than 0.05 eV lower."}}, "g0w0": {"method": "Our DFT code ran G₀W₀ from r²SCAN, without spin–orbit coupling, on the host's own cell, with a k-mesh of 5×5×4, and on the defect's closed shells, with the supercell's 60 sites and one k-point. A closed shell's quasiparticle gives the level with the atoms held, and our own code corrects that for the cell's size, taking its charge as a point. VASP's energy of the relaxation that follows is added where an electron leaves, and subtracted where one arrives. A level that takes several electrons at once is the mean of its steps. These levels weren't converged in the cell's size or checked against measurements, and a d or f level can depend strongly on the functional from which G₀W₀ starts.", "host's_gap_eV": 5.56, "levels": {"(+4/+3)": {"r²SCAN's_level_as_percent_of_HSE06's_gap": 33, "G₀W₀'s_level_above_its_valence_band_eV": 1.72, "as_percent_of_its_gap": 31, "steps": [{"from_charge": 4, "to_charge": 3, "G₀W₀'s_level_with_the_atoms_held_eV": 2.9, "r²SCAN's_relaxation_energy_eV": 0.83, "change_in_a_larger_supercell_eV": -0.35}]}}}}, "HSE06": {"method": {"name": "HSE06 supercell at one k-point, with the atoms relaxed from where r²SCAN left them after a search in PBEsol, and corrected for its size, with r²SCAN's changes of energy in a larger supercell of 120 atoms", "program": "Our DFT code, after the semilocal runs in VASP 6.6.1, with our own scripts for the search, the relaxations and the size correction", "known_error": "As it's run here, against 33 measured levels of 4d and 5d metals on a site (21 in Si or Ge), this method was 0.12 eV off on average, or 10% of the gap (32% at worst), and mostly too high, where guessing mid-gap is 26% off. Any that it didn't find in the gap (6) count as at its edge. That passed our mark. The tests of the method as it's run here weren't blind: the calculation, and our rules for which values count, were refined after results on those cases had been seen, though nothing was fitted to them."}, "values": {"host_band_gap_eV": 5.23, "stable_charges": [4, 3, 2, 0, -1, -2, -4], "further_charges_may_be_stable": true, "transition_levels": [{"charges": "+4/+3", "above_valence_band_eV": 1.72, "below_conduction_band_eV": 3.51}, {"charges": "+3/+2", "above_valence_band_eV": 2.5, "below_conduction_band_eV": 2.73}, {"charges": "+2/0", "above_valence_band_eV": 3.14, "below_conduction_band_eV": 2.09}, {"charges": "0/-1", "above_valence_band_eV": 3.42, "below_conduction_band_eV": 1.82}, {"charges": "-1/-2", "above_valence_band_eV": 4.61, "below_conduction_band_eV": 0.62}, {"charges": "-2/-4", "above_valence_band_eV": 4.72, "below_conduction_band_eV": 0.51}], "capture_of_a_carrier": {"charge_before": 3, "captures": "electron", "zero_phonon_line_eV": 2.73, "relaxation_energy_eV": 1.39, "mean_phonon_energy_meV": 76, "huang_rhys_factor": 18.5, "classical_barrier_to_nonradiative_capture_eV": 0.32, "emission_peak_if_radiative_eV": 1.34, "emission_width_at_300_K_eV": 0.81}}}, "DD-RSH-CAM": {"method": {"name": "DD-RSH-CAM supercell at one k-point, with the atoms relaxed from where r²SCAN left them after a search in PBEsol, and corrected for its size, with r²SCAN's changes of energy in a larger supercell of 120 atoms", "program": "Our DFT code, after the semilocal runs in VASP 6.6.1, with our own scripts for the search, the relaxations and the size correction", "known_error": "As it's run here, against 31 measured levels of 4d and 5d metals on a site (21 in Si or Ge), this method was 0.17 eV off on average, or 13% of the gap (32% at worst), and mostly too high, where guessing mid-gap is 25% off. Any that it didn't find in the gap (6) count as at its edge. That passed our mark. It gave no value for 2 more. The tests of the method as it's run here weren't blind: the calculation, and our rules for which values count, were refined after results on those cases had been seen, though nothing was fitted to them."}, "values": {"host_band_gap_eV": 6.23, "stable_charges": [4, 3, 2, 0, -1, -4], "further_charges_may_be_stable": true, "transition_levels": [{"charges": "+4/+3", "above_valence_band_eV": 2.09, "below_conduction_band_eV": 4.14}, {"charges": "+3/+2", "above_valence_band_eV": 3.08, "below_conduction_band_eV": 3.15}, {"charges": "+2/0", "above_valence_band_eV": 3.78, "below_conduction_band_eV": 2.45}, {"charges": "0/-1", "above_valence_band_eV": 3.96, "below_conduction_band_eV": 2.27}, {"charges": "-1/-4", "above_valence_band_eV": 5.39, "below_conduction_band_eV": 0.84}], "capture_of_a_carrier": {"charge_before": 3, "captures": "electron", "zero_phonon_line_eV": 3.15, "relaxation_energy_eV": 1.52, "mean_phonon_energy_meV": 80, "huang_rhys_factor": 18.9, "classical_barrier_to_nonradiative_capture_eV": 0.44, "emission_peak_if_radiative_eV": 1.64, "emission_width_at_300_K_eV": 0.86}}}}, "formation_energy_from_the_elements_in_mid_gap": {"about": "The guest comes from its element at 0 K, and any atom that it replaces returns to its own, so no compound limits their chemical potentials. The Fermi level is in the middle of HSE06's gap, and each method has its own lowest charge there. The elements have r²SCAN's structures and magnetic orders in each method, but for weak moments and moves worth under 0.05 eV, and any change that r²SCAN found in a larger supercell is added in each. Unless it's noted otherwise, the r²SCAN and rev-vdW-DF2 values are VASP's, shifted by our DFT code's difference from it on single points in r²SCAN. The HSE06 value comes from the same code and supercells as its levels, with no dispersion forces. The rev-vdW-DF2 value comes from single points in VASP on r²SCAN's structures and spins, at each charge within 0.5 eV of the lowest in r²SCAN. HSE06's and rev-vdW-DF2's formation energies haven't been checked against measurements. HSE06's value rests on elemental La and Re, and a hybrid is poorly suited to a metal with partly filled d bands. The shift of VASP's values is 0.51 eV downwards.", "r²SCAN": {"program": "VASP, shifted towards our DFT code", "charge": 2, "energy_eV": 6.84}, "HSE06": {"program": "our DFT code", "charge": 2, "energy_eV": 6.71, "by_charge_with_fermi_level_at_valence_band_top_eV": {"+4": -2.75, "+3": -1.02, "+2": 1.48, "0": 7.77, "−1": 11.19, "−2": 15.8, "−4": 25.25}}, "rev-vdW-DF2": {"program": "VASP, shifted towards our DFT code", "charge": 2, "energy_eV": 7.18}, "agreement": {"on_the_sign": "they agree", "spread_eV": 0.47, "spread_as_percent_of_the_mean_size": 7}}, "explaining_quantities": {"about": "These are for the first supercell, and the charges that came out stable, except those whose energy is only an estimate. Each functional relaxes from the last one's structure, and stops once it's predicted to gain under 8 meV more (16 in r²SCAN, after its first step), so distances may be a few hundredths of an Å off its own minimum, or still the last one's. One k-point can split bonds that should be equal, by as much as 6% for a soft centre in a narrow gap, and so a splitting of that size doesn't show a real distortion. A guest's move off its site may be false too. Orbitals are Kohn–Sham ones at the supercell's one k-point, which misses the band edges, and count from that functional's own valence-band top with no correction for the cell's charge, so they aren't transition levels. The nearest atoms needn't all be bonded.", "host_band_edges_on_r²SCAN's_structure_with_the_mean_potentials_aligned": {"r²SCAN": {"valence_band_top_eV": 0.0, "conduction_band_bottom_eV": 4.24}, "HSE06": {"valence_band_top_eV": -0.69, "conduction_band_bottom_eV": 4.59}}, "host_static_permittivity_in_r²SCAN_principal_values": [26.0, 26.0, 26.7], "r²SCAN": {"moments_and_shares": "within VASP's atomic spheres", "nearest_atoms_of_the_replaced_atom_Å": {"O": [2.36, 2.36, 2.36, 2.45, 2.73, 2.73, 2.73]}, "by_charge": {"+4": {"nearest_atoms_Å": {"O": [1.88, 1.88, 1.88, 1.94, 1.94, 1.94], "La": [3.68]}, "guest_off_its_site_Å": 0.23, "largest_move_of_a_host_atom_Å": 1.11, "the_cell's_moment_μB": 0, "highest_filled_orbital": {"eV": 0.03, "percent_on_the_guest": 0}, "lowest_empty_orbital": {"eV": 2.01, "percent_on_the_guest": 64}}, "+3": {"nearest_atoms_Å": {"O": [1.75, 1.88, 1.89, 1.92, 1.95, 3.42, 3.44]}, "guest_off_its_site_Å": 0.41, "largest_move_of_a_host_atom_Å": 1.17, "the_cell's_moment_μB": 1, "moment_on_the_guest_μB": 0.79, "highest_filled_orbital": {"eV": 1.25, "percent_on_the_guest": 65}, "lowest_empty_orbital": {"eV": 2.53, "percent_on_the_guest": 63}}, "+2": {"nearest_atoms_Å": {"O": [1.87, 1.9, 1.91, 1.99, 2.07, 3.4, 3.44]}, "guest_off_its_site_Å": 0.43, "largest_move_of_a_host_atom_Å": 0.76, "the_cell's_moment_μB": 2, "moment_on_the_guest_μB": 1.51, "highest_filled_orbital": {"eV": 1.5, "percent_on_the_guest": 63}, "lowest_empty_orbital": {"eV": 3.2, "percent_on_the_guest": 68}}, "0": {"nearest_atoms_Å": {"O": [1.93, 1.94, 1.97, 1.99], "La": [3.24, 3.28, 3.39]}, "guest_off_its_site_Å": 1.02, "largest_move_of_a_host_atom_Å": 0.42, "the_cell's_moment_μB": 2, "moment_on_the_guest_μB": 1.59, "highest_filled_orbital": {"eV": 1.95, "percent_on_the_guest": 69}, "lowest_empty_orbital": {"eV": 2.78, "percent_on_the_guest": 70}}, "-1": {"nearest_atoms_Å": {"O": [2.02, 2.02, 2.05, 2.09], "La": [3.19, 3.23, 3.33]}, "guest_off_its_site_Å": 1.05, "largest_move_of_a_host_atom_Å": 0.38, "the_cell's_moment_μB": 3, "moment_on_the_guest_μB": 2.42, "highest_filled_orbital": {"eV": 2.29, "percent_on_the_guest": 70}, "lowest_empty_orbital": {"eV": 4.0, "percent_on_the_guest": 61}}, "-2": {"nearest_atoms_Å": {"O": [2.02, 2.02, 2.11, 2.25], "La": [3.08, 3.11, 3.23]}, "guest_off_its_site_Å": 1.16, "largest_move_of_a_host_atom_Å": 0.37, "the_cell's_moment_μB": 2, "moment_on_the_guest_μB": 1.67, "highest_filled_orbital": {"eV": 3.19, "percent_on_the_guest": 74}, "lowest_empty_orbital": {"eV": 4.17, "percent_on_the_guest": 52}}, "-4": {"nearest_atoms_Å": {"O": [2.02, 2.02, 2.95, 3.33], "La": [2.92, 3.23, 3.34]}, "guest_off_its_site_Å": 0.98, "largest_move_of_a_host_atom_Å": 1.31, "the_cell's_moment_μB": 2, "moment_on_the_guest_μB": 1.78, "highest_filled_orbital": {"eV": 2.9, "percent_on_the_guest": 66}, "lowest_empty_orbital": {"eV": 4.1, "percent_on_the_guest": 42}}}}, "HSE06": {"moments_and_shares": "Hirshfeld's and Voronoi's, in our DFT code", "nearest_atoms_of_the_replaced_atom_Å": {"O": [2.36, 2.36, 2.36, 2.44, 2.73, 2.73, 2.73]}, "by_charge": {"+4": {"nearest_atoms_Å": {"O": [1.86, 1.86, 1.86, 1.92, 1.92, 1.92], "La": [3.68]}, "guest_off_its_site_Å": 0.24, "largest_move_of_a_host_atom_Å": 1.11, "the_cell's_moment_μB": 0, "highest_filled_orbital": {"eV": 0.01, "percent_on_the_guest": 0}, "lowest_empty_orbital": {"eV": 3.3, "percent_on_the_guest": 51}}, "+3": {"nearest_atoms_Å": {"O": [1.73, 1.87, 1.88, 1.9, 1.93, 3.45, 3.48]}, "guest_off_its_site_Å": 0.43, "largest_move_of_a_host_atom_Å": 1.2, "the_cell's_moment_μB": 1, "moment_on_the_guest_μB": 0.73, "highest_filled_orbital": {"eV": 1.21, "percent_on_the_guest": 51}, "lowest_empty_orbital": {"eV": 3.86, "percent_on_the_guest": 49}}, "+2": {"nearest_atoms_Å": {"O": [1.85, 1.88, 1.89, 1.97, 2.05, 3.43, 3.46]}, "guest_off_its_site_Å": 0.44, "largest_move_of_a_host_atom_Å": 0.8, "the_cell's_moment_μB": 2, "moment_on_the_guest_μB": 1.44, "highest_filled_orbital": {"eV": 1.7, "percent_on_the_guest": 49}, "lowest_empty_orbital": {"eV": 4.51, "percent_on_the_guest": 49}}, "0": {"nearest_atoms_Å": {"O": [1.92, 1.93, 1.95, 1.97], "La": [3.23, 3.27, 3.38]}, "guest_off_its_site_Å": 1.04, "largest_move_of_a_host_atom_Å": 0.42, "the_cell's_moment_μB": 2, "moment_on_the_guest_μB": 1.52, "highest_filled_orbital": {"eV": 2.04, "percent_on_the_guest": 59}, "lowest_empty_orbital": {"eV": 4.15, "percent_on_the_guest": 54}}, "-1": {"nearest_atoms_Å": {"O": [1.99, 2.0, 2.03, 2.07], "La": [3.17, 3.21, 3.31]}, "guest_off_its_site_Å": 1.07, "largest_move_of_a_host_atom_Å": 0.4, "the_cell's_moment_μB": 3, "moment_on_the_guest_μB": 2.31, "highest_filled_orbital": {"eV": 2.53, "percent_on_the_guest": 56}, "lowest_empty_orbital": {"eV": 5.24, "percent_on_the_guest": 36}}, "-2": {"nearest_atoms_Å": {"O": [2.0, 2.0, 2.09, 2.24], "La": [3.07, 3.1, 3.2]}, "guest_off_its_site_Å": 1.18, "largest_move_of_a_host_atom_Å": 0.39, "the_cell's_moment_μB": 2, "moment_on_the_guest_μB": 1.57, "highest_filled_orbital": {"eV": 3.54, "percent_on_the_guest": 63}, "lowest_empty_orbital": {"eV": 5.34, "percent_on_the_guest": 18}}, "-4": {"nearest_atoms_Å": {"O": [2.0, 2.01, 2.94, 3.35], "La": [2.91, 3.2, 3.32]}, "guest_off_its_site_Å": 1.01, "largest_move_of_a_host_atom_Å": 1.31, "the_cell's_moment_μB": 2, "moment_on_the_guest_μB": 1.81, "highest_filled_orbital": {"eV": 3.37, "percent_on_the_guest": 44}, "lowest_empty_orbital": {"eV": 5.16, "percent_on_the_guest": 22}}}}, "DD-RSH-CAM": {"moments_and_shares": "Hirshfeld's and Voronoi's, in our DFT code", "nearest_atoms_of_the_replaced_atom_Å": {"O": [2.36, 2.36, 2.36, 2.44, 2.73, 2.73, 2.73]}, "by_charge": {"+4": {"nearest_atoms_Å": {"O": [1.84, 1.84, 1.84, 1.9, 1.9, 1.9], "La": [3.67]}, "guest_off_its_site_Å": 0.25, "largest_move_of_a_host_atom_Å": 1.13, "the_cell's_moment_μB": 0, "highest_filled_orbital": {"eV": 0.01, "percent_on_the_guest": 0}, "lowest_empty_orbital": {"eV": 4.47, "percent_on_the_guest": 51}}, "+3": {"nearest_atoms_Å": {"O": [1.72, 1.86, 1.86, 1.88, 1.92, 3.47, 3.49]}, "guest_off_its_site_Å": 0.44, "largest_move_of_a_host_atom_Å": 1.21, "the_cell's_moment_μB": 1, "moment_on_the_guest_μB": 0.76, "highest_filled_orbital": {"eV": 1.09, "percent_on_the_guest": 50}, "lowest_empty_orbital": {"eV": 5.07, "percent_on_the_guest": 48}}, "+2": {"nearest_atoms_Å": {"O": [1.83, 1.87, 1.88, 1.96, 2.04, 3.44, 3.47]}, "guest_off_its_site_Å": 0.44, "largest_move_of_a_host_atom_Å": 0.83, "the_cell's_moment_μB": 2, "moment_on_the_guest_μB": 1.49, "highest_filled_orbital": {"eV": 1.69, "percent_on_the_guest": 48}, "lowest_empty_orbital": {"eV": 5.81, "percent_on_the_guest": 44}}, "0": {"nearest_atoms_Å": {"O": [1.91, 1.93, 1.94, 1.97], "La": [3.22, 3.27, 3.37]}, "guest_off_its_site_Å": 1.04, "largest_move_of_a_host_atom_Å": 0.43, "the_cell's_moment_μB": 2, "moment_on_the_guest_μB": 1.57, "highest_filled_orbital": {"eV": 2.09, "percent_on_the_guest": 68}, "lowest_empty_orbital": {"eV": 5.28, "percent_on_the_guest": 54}}, "-1": {"nearest_atoms_Å": {"O": [2.0, 2.01, 2.03, 2.06], "La": [3.18, 3.21, 3.31]}, "guest_off_its_site_Å": 1.07, "largest_move_of_a_host_atom_Å": 0.41, "the_cell's_moment_μB": 3, "moment_on_the_guest_μB": 2.41, "highest_filled_orbital": {"eV": 2.73, "percent_on_the_guest": 65}, "lowest_empty_orbital": {"eV": 6.41, "percent_on_the_guest": 18}}, "-4": {"nearest_atoms_Å": {"O": [2.01, 2.01, 2.89, 3.39], "La": [3.0, 3.2, 3.3]}, "guest_off_its_site_Å": 0.97, "largest_move_of_a_host_atom_Å": 1.3, "the_cell's_moment_μB": 2, "moment_on_the_guest_μB": 2.14, "highest_filled_orbital": {"eV": 3.85, "percent_on_the_guest": 33}, "lowest_empty_orbital": {"eV": 6.24, "percent_on_the_guest": 10}}}}}, "structure": {"host": {"relaxed_in": "r²SCAN", "relaxed_by": "our DFT code", "cell": {"a": 3.935, "c": 6.127}, "sites": [["La", "2d", "1/3", "2/3", 0.2462], ["O", "1a", 0, 0, 0], ["O", "2d", "1/3", "2/3", 0.6461]], "starting_structure": "a calculated one from the Materials Project"}, "defect_in_r²SCAN": {"supercell_vectors_Å": [[7.871, 0.0, -6.127], [-3.935, 6.816, -6.127], [3.935, 6.816, 6.127]], "the_16_nearest_atoms_from_the_guest_by_charge_Å": {"+4": [["O", 1.36, -0.82, 1.01], ["O", 0.04, 1.59, 1.01], ["O", -1.39, -0.76, 1.01], ["O", -1.36, 0.81, -1.13], ["O", -0.02, -1.58, -1.13], ["O", 1.38, 0.77, -1.13], ["La", -1.93, -1.13, -2.92], ["La", 1.94, -1.11, -2.92], ["La", -0.02, 2.24, -2.93], ["O", 0.0, 0.0, -3.7], ["O", 0.0, 0.0, 3.79], ["La", -2.02, -3.31, 0.28], ["La", -1.86, 3.41, 0.28], ["La", 3.89, -0.09, 0.28], ["La", 1.99, -3.38, 0.19], ["La", -3.92, -0.04, 0.19]], "+3": [["O", 0.01, 1.69, -0.47], ["O", -1.71, -0.71, 0.33], ["O", 1.71, -0.73, 0.36], ["O", 0.0, -1.26, -1.45], ["O", -0.01, 0.28, 1.93], ["O", 2.45, 1.4, -1.93], ["O", -2.35, 1.49, -2.03], ["La", 1.94, -0.93, 2.91], ["La", -2.02, -0.84, 2.91], ["La", 1.99, -3.18, -0.36], ["La", -2.08, -3.13, -0.24], ["La", 2.02, -0.71, -3.32], ["La", 3.94, 0.27, -0.31], ["La", 0.02, 2.55, 3.03], ["La", -3.97, 0.36, -0.41], ["La", -2.0, -0.8, -3.39]], "+2": [["O", -1.63, -0.91, -0.01], ["O", 1.46, -1.18, 0.29], ["O", -0.26, 1.86, 0.32], ["O", 1.14, 0.65, -1.5], ["O", -0.24, -0.14, 2.05], ["O", -2.47, 1.33, -1.93], ["O", -0.23, -2.77, -2.03], ["La", -0.18, 2.1, 2.89], ["La", 1.7, -1.32, 2.88], ["La", 1.71, 3.27, -0.36], ["La", 3.71, -0.24, -0.28], ["La", -2.19, -1.23, 2.9], ["La", -0.39, 2.07, -3.3], ["La", -2.22, 3.26, -0.32], ["La", 1.67, -1.32, -3.34], ["La", 1.67, -3.62, -0.38]], "0": [["O", 1.05, -1.61, 0.11], ["O", -0.85, 1.74, 0.19], ["O", 0.95, 0.58, -1.62], ["O", -0.78, -0.46, 1.77], ["La", 1.23, 2.98, -0.33], ["La", 3.22, -0.52, -0.37], ["La", 1.15, -1.62, 2.75], ["La", -0.79, 1.79, 2.78], ["O", -3.05, -1.69, 0.33], ["O", 3.2, 1.78, 0.2], ["O", -3.04, 0.94, -1.98], ["O", 1.12, 2.95, 2.03], ["O", 3.15, -0.57, 2.01], ["O", -0.86, -3.11, -2.04], ["La", 1.07, -1.68, -3.29], ["La", -0.96, 1.76, -3.3]], "-1": [["O", 1.11, -1.68, 0.09], ["O", -0.89, 1.81, 0.16], ["O", -0.84, -0.5, 1.8], ["O", 1.06, 0.62, -1.69], ["La", 1.19, 2.94, -0.34], ["La", 3.17, -0.5, -0.38], ["La", 1.13, -1.62, 2.69], ["La", -0.82, 1.76, 2.71], ["O", -3.07, -1.72, 0.3], ["O", 3.2, 1.8, 0.21], ["O", 1.1, 2.95, 2.04], ["O", 3.14, -0.56, 2.01], ["O", -3.08, 0.87, -1.99], ["La", 1.04, -1.68, -3.26], ["La", -0.95, 1.74, -3.27], ["O", -0.88, -3.11, -2.04]], "-2": [["O", 1.05, -1.72, 0.06], ["O", -0.99, 1.76, 0.1], ["O", -0.99, -0.58, 1.77], ["O", 1.09, 0.65, -1.85], ["La", 1.11, 2.85, -0.4], ["La", 3.05, -0.48, -0.43], ["La", 1.03, -1.62, 2.6], ["La", -0.91, 1.68, 2.62], ["O", -3.16, -1.79, 0.24], ["O", 3.16, 1.8, 0.19], ["O", 1.02, 2.93, 2.03], ["O", 3.07, -0.58, 2.0], ["La", 0.96, -1.69, -3.28], ["La", -0.99, 1.7, -3.29], ["O", -3.19, 0.8, -2.04], ["O", -0.92, -3.16, -2.06]], "-4": [["O", 2.0, -0.05, 0.27], ["O", -1.73, -0.48, -0.93], ["La", -1.46, -0.34, 2.5], ["O", 0.6, -1.85, -2.23], ["La", -1.52, -2.8, -0.57], ["O", 0.41, 0.94, 3.17], ["La", 2.19, -2.49, -0.44], ["O", 0.34, 3.33, 0.1], ["La", 2.31, -0.3, 2.65], ["O", -1.83, 2.17, -2.26], ["O", -1.79, -2.65, 1.88], ["La", -1.61, -0.34, -3.39], ["La", -3.67, 0.75, -0.59], ["O", 2.52, 1.94, -2.26], ["O", 0.42, -3.88, 0.25], ["La", 0.23, 3.12, 2.42]]}}}, "notes": {"on all the methods": ["Charges from +4 to −4 were calculated, in a supercell of 60 atoms whose images lie 10.0 Å apart. There, at one mean-value k-point, away from Γ, VASP relaxed 176 defect structures with PBEsol, and then, with r²SCAN, the best at each charge that the defect held. A relaxation stops, often at its first step in the second functional, once it is predicted to gain under 4 meV more in the first or 8 meV in the second (16 after its first step), and that gain is counted. One that runs out of steps may have up to 50 meV left. The size correction (after Kumagai and Oba) uses a static permittivity of 26 to 27 by axis. Of the structures in PBEsol, 108 began from random distortions, at charges of +4, +3, +2, +1, 0, −1, −2, −3 and −4, and one of these came to no usable end. Where PBEsol left other forms near the best there, the lowest few were relaxed in r²SCAN too. Last, 14 in PBEsol began from the best structure of a nearby charge. That stage found no clearly lower state that is counted. Since the first supercell's size can decide between close structures, four more of them, at charges of +3, +2 and −4, were relaxed in r²SCAN in a larger one too. So was one that came of relaxing a winner's structure at a nearby charge in the first supercell, at a charge of +1. For the charge +3 such a structure lies 0.16 eV (3% of HSE06's gap) below the earlier choice there, and 0.08 eV above it in the first supercell. It takes that one's place in both cells. A structure that was replaced didn't go on to the hybrids, in which it could be the lower.", "Only the nearest neighbours are listed, so longer bonds may be left out.", "Every value leaves out spin–orbit coupling, which in r²SCAN hardly changes the host's gap. It is strong in the 5d shell of Re, so any level or spin that involves that shell is less sure.", "The host was relaxed with its symmetry kept. On a coarser k-mesh that both codes took, VASP's gap with the supercell's PAW files differs from our DFT code's in HSE06 by +0.012 eV (+0.2%), and in DD-RSH-CAM by +0.013 eV (+0.2%).", "DD-RSH-CAM's share of exact exchange comes from the electronic permittivity in r²SCAN, and wasn't made self-consistent. Fitted to the screening in the random-phase approximation on r²SCAN's bands, its inverse range is 1.44 Å⁻¹.", "The search can still miss a lower structure. In 91 settled defects of a random sample, twelve further random starting structures at each charge that they held lowered the least energy at some Fermi level by over 0.1 eV in 11, in r²SCAN's first supercell. The median of those falls was 0.4 eV (17% of the gap), and the largest 1.9 eV. Counting unstable charges too, 27 of 424 states fell by over 0.1 eV. This record's values include no such further random structures.", "To scale any error here, 0.1 eV is 1.9% of this crystal's gap in HSE06. The tests and other runs of ours that the methods' notes cite mostly used earlier builds of the programs."], "on r²SCAN": ["Aligned by the mean electrostatic potential, HSE06's valence-band top lies 0.69 eV below r²SCAN's, and its conduction-band bottom 0.35 eV above r²SCAN's, whose gap is 4.24 eV with the supercell's settings. Unless it is said below, a deep level stays put while those edges move, so its depth changes by that edge's shift.", "With r²SCAN, VASP also relaxed the states that are stable or nearly so in a larger supercell, of 120 atoms whose images lie 13.6 Å apart, and corrected them likewise. That changed their energies by +0.13 eV at +4, −0.22 eV at +3, −0.15 eV at +2, +0.02 eV at +1, +0.05 eV at 0, +0.07 eV at −1, +0.05 eV at −2, +0.07 eV at −3 and +0.33 eV at −4. The results include those changes, while the structures and the relaxation that follows a capture are the first cell's. Any other charge takes the change of the nearest one that was repeated, or of that one's earlier structure where the larger cell chose another. Counting from the valence-band top, and with the structures that the larger cell chose, the first cell alone gave (+4/+3) at 2.11 eV; (+3/+2) at 2.34 eV; (+2/0) at 3.03 eV; (0/−1) at 3.31 eV; (−1/−2) at 4.50 eV; (−2/−4) at 4.57 eV. A still larger cell might move (+4/+3), (+2/0), (−2/−4) and the formation energy by up to as much again, either way.", "The level (+2/0) takes more than one electron at once (negative U), and there the charge +1 lies 0.27 eV higher. The level (−2/−4) takes more than one electron at once (negative U), and there the charge −3 lies 0.13 eV higher.", "At a charge of +4, it has 6 O at 1.88 to 1.94 Å, where La had 7 O at 2.37 to 2.73 Å (of which 1 O is now 3.79 Å away), and one O atom has moved 1.1 Å away from the defect's site. At a charge of +3, with one unpaired electron and 78% of the atoms' spin on one Re, it has 5 O at 1.75 to 1.95 Å, where La had 7 O at 2.37 to 2.73 Å (of which 2 O are now 3.43 Å away), and lies 0.4 Å off the site, and one O atom has moved 1.2 Å towards the defect's site. At a charge of +2, with two unpaired electrons and 82% of the atoms' spin on one Re, it has 5 O at 1.87 to 2.07 Å, where La had 7 O at 2.37 to 2.73 Å (of which 2 O are now 3.40 to 3.44 Å away), and lies 0.4 Å off the site, and 2 O atoms have moved 0.8 Å towards the defect's site. At a charge of 0, with two unpaired electrons and 84% of the atoms' spin on one Re, it has 4 O at 1.93 to 1.99 Å, where La had 7 O at 2.37 to 2.73 Å (of which 3 O are now 3.50 to 3.82 Å away), and lies 1.0 Å off the site. At a charge of −1, with three unpaired electrons and 86% of the atoms' spin on one Re, it has 4 O at 2.02 to 2.09 Å, where La had 7 O at 2.37 to 2.73 Å (of which 3 O are now 3.53 to 3.82 Å away), and lies 1.0 Å off the site.", "At a charge of 0 the defect can capture a hole from the valence-band top, which frees 2.86 eV. The atoms then move, by 2.6 amu^½ Å in mass-weighted distance, and give 1.03 eV to phonons, so the emission peaks at 1.83 eV. Of that relaxation, 0.34 eV is the correction for the cell's size, mostly for the ions' polarisation beyond it. The motion and its forces are only those within the cell. By the forces that set off that motion, the phonons' mean energy is 71 meV, and so the Huang–Rhys factor is 15. That makes the band 0.64 eV wide at half its height in the cold, and 0.68 eV at 300 K. The two states' parabolas cross 0.81 eV up, which is the classical barrier to capture without light. Any error in HSE06's gap passes into these energies. This capture is at the level (+1/0), 2.86 eV above the valence-band top and 2.42 eV below the conduction-band bottom. That isn't among the levels above, since the state at a charge of +1 misses being stable by 0.27 eV where it comes nearest. In that state, with one unpaired electron and 75% of the atoms' spin on one Re, it has 4 O at 1.82 to 1.98 Å, where La had 7 O at 2.37 to 2.73 Å (of which 3 O are now 3.41 to 3.75 Å away), and lies 0.9 Å off the site. Stiff modes rule the phonons' mean energy, so the Huang–Rhys factor is a lower bound. This isn't the light of a transition within Re's own d or f shells, which wasn't calculated. The hole is taken from its band's edge, though by this method it first traps itself in this crystal, by 0.55 eV, which would lower the zero-phonon line by as much. In our tests of an earlier version of this method in GaN, emission peaks were 0.15 to 0.9 eV too low, or 4 to 26% of its gap.", "Where Re has a partly filled d or f shell, its levels are less sure, since r²SCAN misplaces such a shell. Much of the conduction-band bottom lies on La, whose 4f levels r²SCAN misplaces, so the defect's levels are less sure than usual. The search stops at a charge of −4, though the defect may have room for more electrons. So a level may be missing, and the formation energy too high where the Fermi level is high.", "O₂ is taken as no richer than at 1000 K and 1 bar, and all else is at 0 K. With the Fermi level less than 1.81 eV above the valence-band top, or less than 0.17 eV below the conduction-band bottom, its energy is below zero, so it would form until it had pushed the Fermi level back.", "The size correction reaches 1.7 eV in the first supercell, so the energy at a charge of −4 is less sure. Its structure at a charge of −2 and −4 isn't described here, and may differ by bonds that are broken or made. HSE06 often makes so wide a gap too narrow, by a few tenths of an eV or, in the widest, by over 2 eV, so levels may lie further from one edge or both than is given, and one just inside the true gap may be missed. The edges' error also passes into the formation energies of charged states, and of those with a shallow or localised carrier.", "The chemical potentials rest on energies at 0 K in r²SCAN, by our DFT code, of the elements, the host and any competing phases, each relaxed within its symmetry and searched for lower magnetic states in small cells. Those phases were picked from lists of known and predicted crystals by earlier calculations and learned potentials' estimates, so one may have been missed. Unmeasured cells that seem to be only the host with a little of the guest weren't counted."], "on HSE06": ["Our DFT code then relaxed the perfect cell and nine of the defect's structures in HSE06, on the same lattice. The perfect cell's atoms moved by up to 0.01 Å, which gained 0.01 eV, and the defect's structures were given the same moves beforehand. The valence-band top and the gap of 5.23 eV are HSE06's by our DFT code for the crystal's own cell, whose atoms were relaxed likewise, but on a k-mesh and with its symmetry kept. That narrowed the gap by 0.05 eV.", "At each structure's end our DFT code searched for a lower electronic state, with the net spin free. The atoms were held in that search, so it can miss a state that is lower only once they have moved. For the states that count it found none more than 0.03 eV lower.", "With r²SCAN, VASP also relaxed the states that are stable or nearly so in a larger supercell, of 120 atoms whose images lie 13.6 Å apart, and corrected them likewise. That changed their energies by +0.13 eV at +4, −0.22 eV at +3, −0.15 eV at +2, +0.02 eV at +1, +0.05 eV at 0, +0.07 eV at −1, +0.05 eV at −2, +0.07 eV at −3 and +0.33 eV at −4. HSE06 wasn't run in that cell, and its energies at those charges are given the same changes. A still larger cell might move a level by up to as much again, either way. Any other charge takes the change of the nearest one that was repeated, or of that one's earlier structure where the larger cell chose another.", "As the Fermi level rises through the gap, the defect's charge goes from +4 to +3, then +2, then 0, then −1, then −2, then −4. (+4/+3) lies 1.72 eV above the valence-band top and 3.51 eV below the conduction-band bottom. (+3/+2) lies 2.50 eV above the valence-band top and 2.73 eV below the conduction-band bottom. (+2/0) lies 3.14 eV above the valence-band top and 2.09 eV below the conduction-band bottom. It takes more than one electron at once (negative U), and there the charge +1 lies 0.22 eV higher. (0/−1) lies 3.42 eV above the valence-band top and 1.82 eV below the conduction-band bottom. (−1/−2) lies 4.61 eV above the valence-band top and 0.62 eV below the conduction-band bottom. (−2/−4) lies 4.72 eV above the valence-band top and 0.51 eV below the conduction-band bottom. It takes more than one electron at once (negative U), and there the charge −3 lies 0.25 eV higher.", "Counting from the valence-band top, the study from r²SCAN's energies, in HSE06's gap of 5.28 eV on r²SCAN's structure, has (+4/+3) at 1.76 eV; (+3/+2) at 2.40 eV; (+2/0) at 3.13 eV; (0/−1) at 3.33 eV; (−1/−2) at 4.48 eV; (−2/−4) at 4.71 eV.", "At a charge of +4, it has 6 O at 1.86 to 1.92 Å, where La had 7 O at 2.36 to 2.73 Å (of which 1 O is now 3.79 Å away), and one O atom has moved 1.1 Å away from the defect's site. At a charge of +3, with one unpaired electron and 70% of the atoms' spin on one Re, it has 5 O at 1.73 to 1.93 Å, where La had 7 O at 2.36 to 2.73 Å (of which 2 O are now 3.47 Å away), and lies 0.4 Å off the site, and one O atom has moved 1.2 Å towards the defect's site. At a charge of +2, with two unpaired electrons and 72% of the atoms' spin on one Re, it has 5 O at 1.85 to 2.05 Å, where La had 7 O at 2.36 to 2.73 Å (of which 2 O are now 3.43 to 3.46 Å away), and lies 0.4 Å off the site, and 2 O atoms have moved 0.8 Å towards the defect's site. At a charge of 0, with two unpaired electrons and 76% of the atoms' spin on one Re, it has 4 O at 1.92 to 1.97 Å, where La had 7 O at 2.36 to 2.73 Å (of which 3 O are now 3.54 to 3.83 Å away), and lies 1.0 Å off the site. At a charge of −1, with three unpaired electrons and 77% of the atoms' spin on one Re, it has 4 O at 1.99 to 2.07 Å, where La had 7 O at 2.36 to 2.73 Å (of which 3 O are now 3.58 to 3.85 Å away), and lies 1.1 Å off the site.", "The defect's own relaxation in HSE06 gained 0.09 eV at +4, 0.05 eV at +3, 0.06 eV at +2, 0.05 eV at +1, 0.03 eV at 0, 0.02 eV at −1, 0.02 eV at −2, 0.03 eV at −3 and 0.04 eV at −4.", "At a charge of +3 the defect can capture an electron from the conduction-band bottom, which frees 2.73 eV. The atoms then move, by 3.4 amu^½ Å in mass-weighted distance, and give 1.39 eV to phonons, so the emission peaks at 1.34 eV. Of that relaxation, 0.41 eV is the correction for the cell's size, mostly for the ions' polarisation beyond it. The motion and its forces are only those within the cell. By the forces that set off that motion, the phonons' mean energy is 76 meV, and so the Huang–Rhys factor is 18. That makes the band 0.76 eV wide at half its height in the cold, and 0.81 eV at 300 K. The two states' parabolas cross 0.32 eV up, which is the classical barrier to capture without light. Any error in HSE06's gap passes into these energies. Stiff modes rule the phonons' mean energy, so the Huang–Rhys factor is a lower bound. This isn't the light of a transition within Re's own d or f shells, which wasn't calculated. This hybrid's light, as it's calculated here, wasn't checked against measurement.", "Where Re has a partly filled d or f shell, its levels are less sure, since its starting structures and spins come from semilocal functionals, and a hybrid too can misplace such a shell. Much of the conduction-band bottom lies on La, whose 4f levels r²SCAN misplaces, so the defect's levels are less sure than usual. The search stops at a charge of −4, though the defect may have room for more electrons. So a level may be missing where the Fermi level is high.", "HSE06 often makes so wide a gap too narrow, by a few tenths of an eV or, in the widest, by over 2 eV, so levels may lie further from one edge or both than is given, and one just inside the true gap may be missed."], "on DD-RSH-CAM": ["Our DFT code then relaxed the perfect cell and nine of the defect's structures in DD-RSH-CAM, on the same lattice. The perfect cell's atoms moved by up to 0.01 Å, which gained 0.03 eV, and the defect's structures were given the same moves beforehand. The valence-band top and the gap of 6.23 eV are DD-RSH-CAM's by our DFT code for the crystal's own cell, whose atoms were relaxed likewise, but on a k-mesh and with its symmetry kept. That narrowed the gap by 0.07 eV. DD-RSH-CAM's share of exact exchange falls from 100% at short range to 22% at long range, which is the inverse of the crystal's electronic permittivity, and is half way between at 0.3 Å.", "At each structure's end our DFT code searched for a lower electronic state, with the net spin free. The atoms were held in that search, so it can miss a state that is lower only once they have moved. For the states that count it found none more than 0.03 eV lower.", "With r²SCAN, VASP also relaxed the states that are stable or nearly so in a larger supercell, of 120 atoms whose images lie 13.6 Å apart, and corrected them likewise. That changed their energies by +0.13 eV at +4, −0.22 eV at +3, −0.15 eV at +2, +0.02 eV at +1, +0.05 eV at 0, +0.07 eV at −1, +0.05 eV at −2, +0.07 eV at −3 and +0.33 eV at −4. DD-RSH-CAM wasn't run in that cell, and its energies at those charges are given the same changes. A still larger cell might move a level by up to as much again, either way. Any other charge takes the change of the nearest one that was repeated, or of that one's earlier structure where the larger cell chose another.", "As the Fermi level rises through the gap, the defect's charge goes from +4 to +3, then +2, then 0, then −1, then −4. (+4/+3) lies 2.09 eV above the valence-band top and 4.14 eV below the conduction-band bottom. (+3/+2) lies 3.08 eV above the valence-band top and 3.15 eV below the conduction-band bottom. (+2/0) lies 3.78 eV above the valence-band top and 2.45 eV below the conduction-band bottom. It takes more than one electron at once (negative U), and there the charge +1 lies 0.30 eV higher. (0/−1) lies 3.96 eV above the valence-band top and 2.27 eV below the conduction-band bottom. (−1/−4) lies 5.39 eV above the valence-band top and 0.84 eV below the conduction-band bottom. It takes more than one electron at once (negative U), and there the charge −2 lies 0.10 eV higher and −3 lies 0.52 eV higher.", "Counting from the valence-band top, the study from r²SCAN's energies, in HSE06's gap of 5.3 eV, has (+4/+3) at 1.76 eV; (+3/+2) at 2.40 eV; (+2/0) at 3.13 eV; (0/−1) at 3.33 eV; (−1/−2) at 4.48 eV; (−2/−4) at 4.71 eV. That puts (+4/+3) 3.52 eV, (+3/+2) 2.89 eV, (+2/0) 2.16 eV, (0/−1) 1.96 eV, (−1/−2) 0.80 eV and (−2/−4) 0.58 eV below HSE06's conduction-band bottom.", "At a charge of +4, it has 6 O at 1.84 to 1.90 Å, where La had 7 O at 2.36 to 2.73 Å (of which 1 O is now 3.82 Å away), and one O atom has moved 1.1 Å away from the defect's site. At a charge of +3, with one unpaired electron and 72% of the atoms' spin on one Re, it has 5 O at 1.72 to 1.92 Å, where La had 7 O at 2.36 to 2.73 Å (of which 2 O are now 3.48 Å away), and lies 0.4 Å off the site, and one O atom has moved 1.2 Å towards the defect's site. At a charge of +2, with two unpaired electrons and 75% of the atoms' spin on one Re, it has 5 O at 1.83 to 2.04 Å, where La had 7 O at 2.36 to 2.73 Å (of which 2 O are now 3.44 to 3.47 Å away), and lies 0.4 Å off the site, and 2 O atoms have moved 0.8 Å towards the defect's site. At a charge of 0, with two unpaired electrons and 78% of the atoms' spin on one Re, it has 4 O at 1.91 to 1.97 Å, where La had 7 O at 2.36 to 2.73 Å (of which 3 O are now 3.57 to 3.84 Å away), and lies 1.0 Å off the site. At a charge of −1, with three unpaired electrons and 79% of the atoms' spin on one Re, it has 4 O at 2.00 to 2.06 Å, where La had 7 O at 2.36 to 2.73 Å (of which 3 O are now 3.59 to 3.86 Å away), and lies 1.1 Å off the site.", "The defect's own relaxation in DD-RSH-CAM gained 0.24 eV at +4, 0.14 eV at +3, 0.11 eV at +2, 0.10 eV at +1, 0.06 eV at 0, 0.04 eV at −1, 0.04 eV at −2, 0.07 eV at −3 and 0.09 eV at −4.", "At a charge of +3 the defect can capture an electron from the conduction-band bottom, which frees 3.15 eV. The atoms then move, by 3.6 amu^½ Å in mass-weighted distance, and give 1.52 eV to phonons, so the emission peaks at 1.64 eV. Of that relaxation, 0.41 eV is the correction for the cell's size, mostly for the ions' polarisation beyond it. The motion and its forces are only those within the cell. By the forces that set off that motion, the phonons' mean energy is 80 meV, and so the Huang–Rhys factor is 19. That makes the band 0.82 eV wide at half its height in the cold, and 0.86 eV at 300 K. The two states' parabolas cross 0.44 eV up, which is the classical barrier to capture without light. Any error in DD-RSH-CAM's gap passes into these energies. Stiff modes rule the phonons' mean energy, so the Huang–Rhys factor is a lower bound. This isn't the light of a transition within Re's own d or f shells, which wasn't calculated. This hybrid's light, as it's calculated here, wasn't checked against measurement.", "Where Re has a partly filled d or f shell, its levels are less sure, since its starting structures and spins come from semilocal functionals, and a hybrid too can misplace such a shell. Much of the conduction-band bottom lies on La, whose 4f levels r²SCAN misplaces, so the defect's levels are less sure than usual. The search stops at a charge of −4, though the defect may have room for more electrons. So a level may be missing where the Fermi level is high.", "In our tests on oxides of Zn, Cd or main-group metals, DD-RSH-CAM's gap was usually wider than the measured one, in nine of them by 0.7 eV on average. So this gap may be too wide, and levels may lie nearer one edge or both than is given."]}, "run_times": ["HSE06 single point, with a search for lower states, in our DFT code, 2 runs (60 atoms): 315 to 1,515 s each on 8 vCPUs (AMD EPYC, Intel Xeon).", "HSE06 relaxation, with a search for lower states, in our DFT code, 11 runs (60 atoms): 194 to 4,458 s each on 8 vCPUs (AMD EPYC, Intel Xeon).", "HSE06 band edges of the host in our DFT code (5 atoms): 12 s on 16 vCPUs (AMD EPYC).", "HSE06 relaxation of the host's own cell in our DFT code (5 atoms): 23 s on 8 vCPUs (AMD EPYC).", "HSE06 band edges of the host in our DFT code (5 atoms): 26 s on 8 vCPUs (AMD EPYC).", "DD-RSH-CAM single point, with a search for lower states, in our DFT code, 2 runs (60 atoms): 382 to 1,219 s each on 8 vCPUs (AMD EPYC, Intel Xeon).", "DD-RSH-CAM relaxation, with a search for lower states, in our DFT code, 11 runs (60 atoms): 399 to 7,678 s each on 8 vCPUs (AMD EPYC, Intel Xeon).", "DD-RSH-CAM band edges of the host in our DFT code (5 atoms): 14 s on 16 vCPUs (AMD EPYC).", "DD-RSH-CAM relaxation of the host's own cell in our DFT code (5 atoms): 40 s on 8 vCPUs (Intel Xeon).", "DD-RSH-CAM band edges of the host in our DFT code (5 atoms): 98 s on 8 vCPUs (Intel Xeon).", "HSE06 single point of a reference in our DFT code, 2 runs (2 to 4 atoms): 48 to 67 s each on 8 vCPUs (AMD EPYC).", "r²SCAN single point, with a search for lower states, in our DFT code, 8 runs (60 atoms): 45 to 328 s each on 8 vCPUs (AMD EPYC, Intel Xeon).", "r²SCAN single point of a reference in our DFT code, 2 runs (2 to 4 atoms): 5 to 6 s each on 8 vCPUs (AMD EPYC).", "G₀W₀ of the host in our DFT code (5 atoms): 14 s on 16 vCPUs (AMD EPYC).", "G₀W₀ of a doped supercell in our DFT code (60 atoms): 61 s on 16 vCPUs (AMD EPYC)."]}